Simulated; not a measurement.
{"formula": "SrMgRh4", "space_group": "F-43m", "property": "relaxed structure and formation energy", "method": {"name": "r²SCAN", "program": "dft", "known_error": "On alloys and other crystals with few anions or none in our tests, it missed measured formation enthalpies by 0.05 eV per atom and volumes by 1.5% on average. Its competing phases and elements may have used any of our builds. Put on one zero, their energies agreed within 0.13 meV per atom in nine of ten, but about one magnetic run in fifty ended in another state."}, "notes": ["A learned potential took the relaxation's first steps, and DFT finished it. No distortion of lower symmetry was looked for, except any that an order of spins or orbitals brings, so the crystal may be unstable against one.", "The hull is built from a list of measured and predicted phases of these elements, in the same method. Most of those were relaxed by a learned potential and then loosely by DFT, which in a few left the potential's cell as it was.", "In our tests the cohesive energies of 22 transition metals missed by 0.4 eV per atom on average, and a compound carries its elements' errors in proportion.", "The states at the Fermi level are averaged over about 0.1 eV.", "The formation energy is relative to fcc Sr (ferromagnetic in r²SCAN, unlike the real metal; the moments lower that metal by about 8 meV per Sr atom), hcp Mg and fcc Rh.", "Our list of phases has no other structure of this formula, so none was compared."], "values": {"formation_energy_eV_per_atom": -0.211, "energy_above_hull_meV_per_atom": 94, "cohesive_energy_eV_per_atom": 4.42, "band_gap_eV": 0.0, "states_at_fermi_level_per_eV_per_atom": 1.11, "unenhanced_sommerfeld_coefficient_mJ_per_K2_per_mol_of_atoms": 2.61, "density_g_per_cm3": 8.29, "volume_Å3_per_atom": 17.47, "magnetic_order": "none", "dimensions_of_bonding": 3, "is_polar": false, "nearest_neighbours_Å": {"Rh–Rh": 2.63, "Mg–Rh": 3.1, "Sr–Rh": 3.1}, "neighbours": {"Sr": "12 Rh at 3.10 Å and 4 Mg at 3.24 Å", "Mg": "12 Rh at 3.10 Å and 4 Sr at 3.24 Å", "Rh": "6 Rh (3 at 2.63 and 3 at 2.66 Å), 3 Mg at 3.10 Å and 3 Sr at 3.10 Å [icosahedron]"}, "lowest_mixture_of_other_formulas": [{"formula": "SrRh2", "space_group": "Fd-3m", "share_of_atoms": 0.5, "formation_energy_eV_per_atom": -0.278, "structure_is_from": "the Materials Project"}, {"formula": "MgRh3", "space_group": "Imm2", "share_of_atoms": 0.333, "formation_energy_eV_per_atom": -0.267, "structure_is_from": "the Materials Project"}, {"formula": "MgRh", "space_group": "Pm-3m", "share_of_atoms": 0.167, "formation_energy_eV_per_atom": -0.467, "structure_is_from": "the Materials Project"}], "energy_above_that_mixture_meV_per_atom": 94}, "structure": {"cell": {"a": 7.484}, "sites": [["Sr", "4a", 0, 0, 0], ["Mg", "4c", 0.25, 0.25, 0.25], ["Rh", "16e", 0.6244, 0.6244, 0.6244]], "relaxed_in": "r²SCAN", "before_relaxation": {"source": "a calculated one from the Alexandria database", "space_group": "F-43m", "cell": {"a": 7.557}, "sites": [["Sr", "4a", 0, 0, 0], ["Mg", "4c", 0.25, 0.25, 0.25], ["Rh", "16e", 0.6244, 0.6244, 0.6244]]}}, "notes_on_the_results": {"notes": ["No lower state came from starting with parallel or opposed spins. The first, coarse run had moments, which died in the relaxation."]}, "run_times": {"relaxation_and_ground_state": ["The learned potential PET-MAD, first guess at the structure, which DFT may not use (6 atoms): 12 s on 4 vCPUs (Intel Xeon).", "r²SCAN single point, 12 runs: from 5 s (6 atoms, 7×7×7 k-mesh, light settings) to 26 s (12 atoms, 256 k-points, spin-polarised, light settings) on 4 vCPUs, summing to 2.3 min.", "r²SCAN single point (12 atoms, 216 k-points, spin-polarised, light settings): 7 s on 16 vCPUs (AMD EPYC).", "r²SCAN relaxation, 2 runs (6 atoms, 7×7×7 k-mesh, spin-polarised): 10 s (4 steps) and 16 s (5 steps) on 4 vCPUs (AMD EPYC).", "r²SCAN single point with band energies (6 atoms, 432 k-points, bands at 83 k-points): 11 s on 4 vCPUs (Intel Xeon).", "Together these used 14 vCPU-minutes."]}}